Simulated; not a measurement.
{"step": "Ni(CH2CHCH)* → Ni* + CH2CHCH*", "face": "Ni(111)", "about": "Part of a network of reactions for the thermal atomic layer deposition of Ni on itself. The slab was cut from the crystal at rev-vdW-DF2's lattice (a = 3.497 Å), and is 6.1 Å thick, with its lowest 50% of atoms held. It's a magnet in rev-vdW-DF2, with up to 0.7 μB on an atom, and the learned potentials that proposed its structures take no spin. In rev-vdW-DF2's tests of this slab with Cl, CO and an adatom, a finer k-mesh than the energies' moved an energy of adsorption by up to 0.01 eV (0.8%), a wider cell (where the site was the same) by 0.007 eV (0.4%), and more held layers by 0.01 eV (0.6%), where the percentages are of those energies' mean size. r²SCAN+rVV10 makes the clean slab a stronger magnet than rev-vdW-DF2 does (0.81 μB an atom against 0.65), and can stand apart on it: counted from CH₄ and H₂, it puts a C atom 0.48 eV higher, against at most 0.13 on the pure metals without spin.", "method": "Plane-wave PAW DFT in our DFT code. rev-vdW-DF2 made the structures and vibrations, from starts that learned potentials proposed, and r²SCAN+rVV10, optB88-vdW and RPBE are single points on those structures. optB88-vdW is close kin to rev-vdW-DF2, so their agreement shows little, and RPBE has no dispersion, so it binds large fragments too weakly. A star marks what is adsorbed. Each fragment is alone in its cell on a clean face, where a film that grows is crowded and rough. Energies are electronic, with no zero-point energy unless they say so. The slab is Ni64, with its lowest 32 atoms held, in a cell of 0.85 nm² by 22.5 Å, with a dipole correction. Its k-mesh is 2×2 shifted for structures and 3×3 shifted for energies, which are extrapolated from a Gaussian smearing of 0.2 eV. Each energy had a search for lower electronic states. rev-vdW-DF2's also tested for a magnet, and the other methods have spin only where it found one. Wavenumbers are with the slab held still, so by the reduced mass the stretch of a bond to one of its atoms is too low, by up to about half where that atom is much the lighter. Reactants and products are each at their lowest found, and apart, from runs that aren't among those timed here. Atoms count as bonded within 1.22 times the sum of their covalent radii plus 0.1 Å, and hollows of different stacking aren't told apart.", "search": "The learned potential PET-MAD began 32 scans, and refined the lowest, which it also tried at 24 other places. Another learned potential climbed from 32 copies of the lowest tops. DFT tried 3 of the lowest paths, and a lower one may exist. Moves between sites and conformers are taken to be faster than the step. One calculator jumped between all these structures, which is the likely cause of any warning on its trajectory's energy.", "known_errors": ["Against 15 barriers of small molecules on Ru, Rh, Ir and NiAl, derived from measurements (three are those of functionals that match molecular beams, one of them RPBE), the mean absolute error was 0.41 eV (46% of the mean size) in rev-vdW-DF2, 0.50 (55%) in r²SCAN+rVV10, 0.35 (39%) in optB88-vdW and 0.16 (18%) in RPBE. On average rev-vdW-DF2 put the 7 from the gas 0.56 eV (77%) too low, the 5 splittings on the surface 0.29 eV (31%) too low and the 3 recombinations 0.28 eV (22%) too high. In rev-vdW-DF2, 29 differences between them of over 0.2 eV (0.87 on average) were 58% off, and 86% had the right sign. So rev-vdW-DF2 missed our pass mark (0.2 eV and 25%, with differences under 50% off and 85% right in sign). RPBE met it. Trends between faces are barely tested. No measured case had a halogen, a precursor or a large ligand, or was on Mo or a silicide.", "In all 26 whole reactions that were checked against tabulated enthalpies (of metal halides, carbonyls and RuO₄), all four methods put the way from the gaseous precursor to the film too far uphill, by a mean 1.6 to 1.9 eV a molecule (47% to 57% of the mean size). Their spread doesn't show this error, and how it's shared among the steps is unknown.", "A random 162 steps were searched again on PET-MAD alone, about three times as hard and from another seed. In rev-vdW-DF2 its top was over 0.1 eV lower (about 14% of a typical barrier) in 24, and that much higher in 11. Only 10 of the lower ones were converged saddles that lead to the products, and those were at most 0.5 eV lower.", "As a test of the program alone, VASP made r²SCAN+rVV10 single points on the same structures for 1099 steps of smaller fragments without spin. Its barriers differed from our DFT code's by a mean 0.004 eV (0.6% of their mean size), and by at most 0.03."], "outcome": "The top is a saddle that was converged on DFT's forces, with a negative curvature along its mode. DFT relaxations from its two sides gave the structures before and after it. Those could stop at 0.05 eV/Å, so either may be a shelf and no true minimum.", "top_above_the_reactants_eV": {"rev-vdW-DF2": 0.32, "r²SCAN+rVV10": 0.27, "optB88-vdW": 0.3, "RPBE": 0.3, "range": "0.05 eV, 17% of their mean size (0.05 eV without RPBE)"}, "reaction_energy_eV": {"rev-vdW-DF2": 0.19, "r²SCAN+rVV10": 0.14, "optB88-vdW": 0.16, "RPBE": 0.13, "range": "0.06 eV, 39% of their mean size (0.05 eV without RPBE)", "signs": "agree"}, "rates": {"about": "By transition-state theory, at kT/h over the highest in free energy of the top and the two sides, with no tunnelling, diffusion or count of equivalent paths. Where two fragments meet, a constant is per site, and is to be multiplied by both coverages. The adsorbate's atoms vibrate harmonically on a rigid slab, with imaginary modes and those under 50 cm⁻¹ raised to that, which understates the entropy of what is loosely bound.", "°C": [200, 300, 400], "forward": {"rev-vdW-DF2_zero_point_change_to_the_top_eV": 0.0, "rev-vdW-DF2_prefactor_over_the_top_at_300_°C_per_s": "2.4e+12", "log10_rate_constant_per_s": {"rev-vdW-DF2": [8.9, 9.6, 10.0], "r²SCAN+rVV10": [9.5, 10.0, 10.4], "optB88-vdW": [9.2, 9.7, 10.1], "RPBE": [9.1, 9.7, 10.1], "range": [0.6, 0.4, 0.4], "range_without_RPBE": [0.6, 0.4, 0.4]}}, "backward": {"rev-vdW-DF2_zero_point_change_to_the_top_eV": 0.0, "rev-vdW-DF2_prefactor_over_the_top_at_300_°C_per_s": "2.2e+12", "log10_rate_constant_per_s": {"rev-vdW-DF2": [10.9, 11.2, 11.4], "r²SCAN+rVV10": [11.0, 11.2, 11.4], "optB88-vdW": [10.9, 11.1, 11.3], "RPBE": [10.5, 10.8, 11.1], "range": [0.5, 0.4, 0.3], "range_without_RPBE": [0.1, 0.1, 0.1]}}}, "in_rev-vdW-DF2": {"apart": {"Ni(CH2CHCH)*": "Ni to 3 Ni; C to 2 Ni (×2); C to 1 Ni; H to 1 Ni", "Ni*": "Ni to 3 Ni", "CH2CHCH*": "C to 3 Ni (×2); C to 1 Ni; H to 1 Ni"}, "along_the_path": {"before": {"eV_against_the_top_on_the_structures_mesh": -0.3, "parting_Ni1–C2_Å": 1.95, "bonded": "Ni to 3 Ni; C to 2 Ni (×2); C to 1 Ni; H to 1 Ni"}, "top": {"eV_against_the_top_on_the_structures_mesh": 0.0, "parting_Ni1–C2_Å": 3.09, "bonded": "Ni to 4 Ni; C to 3 Ni (×2); C to 1 Ni; H to 1 Ni"}, "after": {"eV_against_the_top_on_the_structures_mesh": -0.05, "parting_Ni1–C2_Å": 3.79, "bonded": "Ni to 3 Ni; C to 3 Ni (×2); C to 1 Ni; H to 1 Ni"}}, "at_the_top": {"bonds_to_the_slab_Å": {"Ni1–Ni(s)": [2.23, 2.24, 2.59, 2.65], "C2–Ni(s)": [1.91, 2.07, 2.07], "C4–Ni(s)": [2.01], "C6–Ni(s)": [2.09, 2.22, 2.31], "H7–Ni(s)": [1.82]}, "own_bonds_Å": {"C2–H3": 1.12, "C2–C4": 1.43, "C4–H5": 1.1, "C4–C6": 1.46, "C6–H7": 1.14, "C6–H8": 1.1}, "bader_charge_e": -0.49, "bader_charges_e": {"Ni1": 0.08, "C2": -0.38, "H3": 0.03, "C4": -0.09, "H5": 0.04, "C6": -0.26, "H7": 0.04, "H8": 0.05}, "work_function_eV": {"clean": 5.33, "with_it": 4.34}, "d_band_centre_of_the_bonded_atoms_when_clean_eV": -1.46, "moment_of_the_cell_μB": {"clean": 41.45, "with_it": 40.98}, "largest_move_of_a_slab_atom_Å": 0.21, "wavenumbers_cm-1": "38i 137 138 181 222 260 311 409 421 528 618 696 844 949 989 1019 1124 1185 1323 1349 2541 2753 2942 3008", "structure_Å": "Ni1 0.00 0.00 1.74; C2 1.20 -2.84 1.49; H3 2.01 -2.26 2.01; C4 1.00 -4.14 2.03; H5 1.74 -4.55 2.74; C6 -0.17 -4.94 1.72; H7 -1.15 -4.37 1.85; H8 -0.24 -5.90 2.26; Ni(s) 0.03 -2.07 0.19; Ni(s) -1.30 -0.03 -0.06; Ni(s) 1.34 0.01 -0.06; Ni(s) 0.02 2.06 0.09; Ni(s) 1.32 -4.33 0.06; Ni(s) 2.54 -2.17 0.05; Ni(s) -1.25 -4.31 0.04; Ni(s) 0.02 -6.43 0.08"}}, "run_times": ["a search for a fragment's poses with the learned potential PET-MAD (72 atoms): 658 s on 16 vCPUs (AMD EPYC).", "a search for a step's saddles with the learned potential PET-MAD (72 atoms): 640 s on 16 vCPUs (Intel Xeon).", "rev-vdW-DF2 search for a saddle and its ends in our DFT code, with the learned potential PET-MAD choosing the steps (72 atoms): 1,645 s on 16 vCPUs (AMD EPYC).", "rev-vdW-DF2 relaxation of a slab in our DFT code (64 atoms): 78 s on 16 vCPUs (AMD EPYC).", "rev-vdW-DF2 single point on a slab in our DFT code, with a search for lower electronic states, 3 runs (64 to 72 atoms): 145 to 196 s each on 16 vCPUs (AMD EPYC, Intel Xeon).", "r²SCAN+rVV10 single point on a slab in our DFT code, with a search for lower electronic states, 2 runs (64 to 72 atoms): 550 to 1,206 s each on 16 vCPUs (AMD EPYC, Intel Xeon).", "optB88-vdW single point on a slab in our DFT code, with a search for lower electronic states, 2 runs (64 to 72 atoms): 158 to 348 s each on 16 vCPUs (AMD EPYC, Intel Xeon).", "RPBE single point on a slab in our DFT code, with a search for lower electronic states, 2 runs (64 to 72 atoms): 145 to 316 s each on 16 vCPUs (AMD EPYC, Intel Xeon).", "searches for saddles and their ends with a learned potential, and not DFT (72 atoms): 18 s on one shared H100.", "rev-vdW-DF2 force constants of an adsorbate by finite differences in our DFT code, 2 runs (72 atoms): 513 to 981 s each on 16 vCPUs (AMD EPYC, Intel Xeon)."]}